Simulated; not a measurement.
{"formula": "GaAlSn", "space_group": "P2_1/m", "property": "Mössbauer parameters", "of": {"nucleus": "119Sn"}, "method": {"name": "r²SCAN", "program": "dft", "known_error": "In our tests its isomer shifts missed 27 measured ones by 0.12 mm/s on average, and its splittings were typically a quarter off, and too large for tin(II)."}, "notes": ["The parameters are for atoms at rest. Velocities are for the γ ray of 23.87 keV. The splitting has the sign of eQVzz, for the excited level's tabulated quadrupole moment Q of −132 mb (Stone, IAEA, INDC(NDS)-0833, 2021).", "The isomer shift is against CaSnO₃ or SnO₂, from the density at the nucleus by a straight line that is fitted to the measured shifts of 27 sites. How well it ranks similar crystals hasn't been tested.", "Spin–orbit coupling is left out, which can move the gradients at and beside Sn. In our tests it moved some heavy elements' by next to nothing, and Bi's in Bi₂Se₃ by over half.", "The remaining notes are on the crystal's structure and ground state.", "r²SCAN puts grey tin, the reference for Sn, about 0.1 eV per atom too far below white tin, the metal (against the real difference in Mehl et al., arXiv:2010.07168). So a metal's formation energy can be about 0.1 eV too high for each Sn atom, as our fit to measured intermetallics also finds, with a wide scatter. That changes its energy above the hull only where elemental Sn is a competing phase."], "caution": "The crystal's structure or ground state is in some doubt; see the notes after the results.", "values": {"sites": {"Sn": {"isomer_shift_mm_per_s": 2.45, "quadrupole_splitting_mm_per_s": -0.59, "Vzz_1e21_V_per_m2": 7.11, "asymmetry": 0.21, "Vzz_axis": "along b"}}}, "structure": {"cell": {"a": 3.007, "b": 3.738, "c": 11.344, "beta": 97.42}, "sites": [["Ga", "2e", 0.2828, 0.25, 0.0702], ["Al", "2e", 0.1579, 0.25, 0.8111], ["Sn", "2e", -0.0539, 0.25, 0.3903]], "relaxed_in": "r²SCAN", "starting_structure": "a calculated one from the Alexandria database"}, "ground_state": {"method": "r²SCAN", "program": "dft", "energy_above_hull_meV_per_atom": 157, "magnetic_order": "none"}, "notes_on_the_results": {"notes": ["At Sn, a coarser mesh of k-points changes the quadrupole splitting by 0.04 mm/s.", "By Löwdin's projections, Sn's valence shell holds 1.50 s and 2.44 p electrons, of which the p orbital along the axis of Vzz holds 0.78 electrons, and the two across it 0.83 each on average. These counts move charge from anions to cations, so they compare only between sites with like neighbours, and to about 0.03 electron. In our tests an imbalance of under 0.2 electron followed the gradient poorly. In a few test crystals an s electron was worth about +3.6 mm/s of shift, and a p electron −0.4.", "The remaining notes are on the crystal's structure and ground state.", "The crystal's relaxation moved far from the starting structure."]}, "run_times": {"this_property": ["r²SCAN single point with electric field gradients, 2 runs (6 atoms): 20 s (3,360 k-points) and 24 s (1,584 k-points) on 16 vCPUs (Intel Xeon).", "r²SCAN single point (6 atoms, 728 k-points): 15 s on 4 vCPUs (AMD EPYC).", "Together these used 13 vCPU-minutes."]}}